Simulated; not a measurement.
{"formula": "AgSbO3", "space_group": "Fd-3m", "property": "an insulator's gap by self-consistent GW, with excitons in the screening", "method": {"name": "QSGW with the vertex, starting from the crystal as relaxed in r²SCAN", "program": "VASP 6.6.1; our DFT code", "as_run": ["QSGW with the vertex, by VASP on top of our DFT code's G₀W₀, on the structure that r²SCAN relaxed in our DFT code, without spin–orbit coupling or phonons. Starting from HSE06, the levels and orbitals are iterated in both G and the screening, first plainly and then with the attraction between electrons and holes in the screening."], "by_quantity": ["band gap, least direct gap: QSGW with the vertex"], "in_general": "Quasiparticle self-consistent GW, with a vertex that adds the attraction between electrons and holes to its screening, and so removes most of plain QSGW's excess. A like method missed measured gaps by 0.3 eV on average over 101 crystals (Großmann and colleagues, 2025). Spin–orbit coupling and phonons, which both narrow gaps, are left out. Our DFT code calculates the first step and VASP the further cycles. Our own scripts extrapolate the first step in plane waves and k-points, add the cycles' change, corrected for their coarse mesh, and interpolate onto denser bands.", "caveats": ["The vertex's step is from 8 k-points, with 68 filled bands and 18 empty ones. The numerical error is about ±0.30 eV, its largest part from the vertex's bands and cycles."]}, "notes": ["QSGW with the vertex, by VASP on top of our DFT code's G₀W₀, on the structure that r²SCAN relaxed in our DFT code, without spin–orbit coupling or phonons. Starting from HSE06, the levels and orbitals are iterated in both G and the screening, first plainly and then with the attraction between electrons and holes in the screening.", "The attraction between electrons and holes makes the electrons screen more strongly, and that is what narrows the gap."], "structure": {"origin_choice": 2, "cell": {"a": 10.285}, "sites": [["Ag", "16c", 0, 0, 0], ["Sb", "16d", 0.5, 0.5, 0.5], ["O", "48f", 0.4257, 0.125, 0.125]], "relaxed_in": "r²SCAN", "starting_structure": "a measured one from the Crystallography Open Database"}, "values": {"band_gap_by_QSGW_with_the_vertex_in_eV": 3.43, "least_direct_gap_by_QSGW_with_the_vertex_in_eV": 3.45}, "notes_on_the_results": {"notes": ["Band gap by QSGW with the vertex: 3.43 eV, indirect, from L to Γ. The least direct gap is 3.45 eV, at Γ. Other k-points, in another valley or along a flat band, lie so near an edge in energy that whether the gap is direct is too close to tell. Taken at face value, the valence band is 0.02 eV lower at Γ than at L.", "Between the two edge states HSE06 gives a gap of 2.11 eV, one step of GW from it gives 2.99, QSGW gives 3.75 and QSGW with the vertex gives 3.43.", "Spin–orbit coupling narrows r²SCAN's gap by 0.13 eV, which isn't included."], "on_the_method": {"uncertainty_of_the_calculation": {"band gap": "0.3 eV"}}}, "run_times": {"this_calculation": ["Our DFT code, G₀W₀@HSE06 quasiparticle energies with their ground state (20 atoms, 16 k-points, 722 bands, 100 eV screening cutoff): 50 s on 4 vCPUs (AMD EPYC).", "Our DFT code, G₀W₀@HSE06 quasiparticle energies with their ground state (20 atoms, 4×4×4 k-mesh, 722 bands, 100 eV screening cutoff): 79 s on 16 vCPUs (Intel Xeon).", "Our DFT code, G₀W₀@r²SCAN quasiparticle energies with their ground state, 3 runs (20 atoms, 4 k-points): from 9 s (722 bands, 100 eV screening cutoff) to 31 s (1,425 bands, 165 eV screening cutoff) on 4 vCPUs (AMD EPYC), summing to 55 s.", "Our DFT code, G₀W₀@r²SCAN quasiparticle energies with their ground state (20 atoms, 4 k-points, 2,705 bands, 260 eV screening cutoff): 41 s on 16 vCPUs (AMD EPYC).", "Our DFT code, r²SCAN single point with band energies (20 atoms, 5×5×5 k-mesh, bands at 3 k-points): 5 s on 4 vCPUs (AMD EPYC 9R45).", "Our DFT code, r²SCAN+SOC single point with band energies (20 atoms, 4×4×4 k-mesh, with a search for the band edges over many further k-points): 9 s on 16 vCPUs (AMD EPYC)."]}}